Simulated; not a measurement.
{"formula": "Sr2Ni9Ga", "space_group": "Cmmm", "property": "magnetic moments under pressure", "method": {"name": "r²SCAN, from cells of slightly less and more volume with the shape and atoms relaxed, at 0 K", "program": "dft", "known_error": "In our tests of r²SCAN on three strongly magnetic metals, the net moment's fall with pressure was within 12% of the measured one in two of them, but three times too small in YFe₂, and in 29 crystals whose d ln m/d ln V was 1 or more, another meta-GGA found no magnetic order in half, and typically differed by a factor of two in the rest."}, "notes": ["The remaining notes are on the crystal's structure and ground state.", "r²SCAN can give a metal moments that are too large, or that the real one lacks, and can choose the wrong order."], "values": {"log_moment_slope_with_log_volume": 1.29, "hydrostatic_bulk_modulus_GPa": 122}, "structure": {"cell": {"a": 5.05, "b": 8.738, "c": 7.833}, "sites": [["Sr", "4k", 0, 0, 0.2394], ["Ni", "2b", 0.5, 0, 0], ["Ni", "4e", 0.25, 0.25, 0], ["Ni", "4f", 0.25, 0.25, 0.5], ["Ni", "8n", 0, 0.3301, 0.2483], ["Ga", "2c", 0.5, 0, 0.5]], "relaxed_in": "r²SCAN", "starting_structure": "a calculated one, made by putting other elements into a structure from the Materials Project or the Crystallography Open Database and relaxing it with the learned potential PET-OMat"}, "ground_state": {"method": "r²SCAN", "program": "dft", "energy_above_hull_meV_per_atom": 51, "magnetic_order": "ferromagnetic"}, "notes_on_the_results": {"notes": ["With 2% less and more volume (steps of 0.02 in ln V), and the shape and atoms relaxed, in the same magnetic order, the pressure changes by +2.56 and −2.33 GPa, which is a bulk modulus of 122 GPa. Each 1% of volume changes a by 0.39%, b by 0.40% and c by 0.20%.", "The integral of the spin density's size, which is 0.39 μB per atom, changes by −2.54% when squeezed and by +2.64% when stretched, so d ln m/d ln V is 1.29. The net moment changes by −0.063 and +0.068 μB per formula unit."]}, "run_times": {"this_property": ["r²SCAN relaxation in a fixed cell, 6 runs (12 atoms, 480 k-points, spin-polarised): from 19 s (1 step) to 56 s (3 steps) on 16 vCPUs, summing to 4.4 min."]}}